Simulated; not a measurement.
{"formula": "MgPd3Au2", "space_group": "Cmmm", "property": "relaxed structure and formation energy", "method": {"name": "r²SCAN", "program": "dft", "known_error": "On alloys and other crystals with few anions or none in our tests, it missed measured formation enthalpies by 0.05 eV per atom and volumes by 1.5% on average. Its competing phases and elements may have used any of our builds. Put on one zero, their energies agreed within 0.13 meV per atom in nine of ten, but about one magnetic run in fifty ended in another state."}, "notes": ["A learned potential took the relaxation's first steps, and DFT finished it. No distortion of lower symmetry was looked for, except any that an order of spins or orbitals brings, so the crystal may be unstable against one.", "The values with spin–orbit coupling rest on a further run, with no atom moved. All the others leave it out.", "The hull is built from a list of measured and predicted phases of these elements, in the same method. Most of those were relaxed by a learned potential and then loosely by DFT, which in a few left the potential's cell as it was.", "In our tests the cohesive energies of 22 transition metals missed by 0.4 eV per atom on average, and a compound carries its elements' errors in proportion.", "The states at the Fermi level are averaged over about 0.1 eV.", "A label such as Pd1 counts that element's sites, in the structure's order.", "The formation energy is relative to hcp Mg, fcc Pd (ferromagnetic in r²SCAN, unlike the real metal; the moments lower that metal by about 10 meV per Pd atom) and fcc Au."], "values": {"formation_energy_eV_per_atom": -0.37, "energy_above_hull_meV_per_atom": 44, "cohesive_energy_eV_per_atom": 3.85, "band_gap_eV": 0.0, "states_at_fermi_level_per_eV_per_atom": 0.25, "unenhanced_sommerfeld_coefficient_mJ_per_K2_per_mol_of_atoms": 0.59, "density_g_per_cm3": 12.78, "volume_Å3_per_atom": 15.97, "magnetic_order": "none", "formation_energy_with_spin_orbit_eV_per_atom": -0.373, "band_gap_with_spin_orbit_eV": 0.0, "states_at_fermi_level_with_spin_orbit_per_eV_per_atom": 0.27, "dimensions_of_bonding": 3, "is_polar": false, "nearest_neighbours_Å": {"Mg–Pd": 2.71, "Pd–Au": 2.75}, "neighbours": {"Mg": "8 Pd (2 at 2.71, 4 at 2.72 and 2 at 2.76 Å), 2 Au at 2.87 Å and 2 Mg at 3.08 Å [cuboctahedron]", "Pd1": "2 Mg at 2.71 Å, 6 Au (4 at 2.78 and 2 at 2.80 Å) and 4 Pd at 2.97 Å [cuboctahedron]", "Pd2": "3 Mg (2 at 2.72 and 1 at 2.76 Å), 5 Au at 2.75 to 2.88 Å and 4 Pd (2 at 2.88 and 2 at 2.97 Å) [cuboctahedron]", "Au1": "8 Pd (4 at 2.75 and 4 at 2.78 Å) and 4 Mg at 2.87 Å [cuboctahedron]", "Au2": "8 Pd (4 at 2.78 and 4 at 2.88 Å) and 4 Au at 2.95 Å [cuboctahedron]", "Au3": "8 Pd (4 at 2.80 and 4 at 2.85 Å) and 4 Au (2 at 2.91 and 2 at 2.95 Å) [cuboctahedron]"}, "lowest_mixture_of_other_formulas": [{"formula": "Mg2Pd3Au3", "space_group": "Pmmm", "share_of_atoms": 0.444, "formation_energy_eV_per_atom": -0.554, "structure_is_from": "OQMD"}, {"formula": "MgPd5Au2", "space_group": "Pbam", "share_of_atoms": 0.444, "formation_energy_eV_per_atom": -0.319, "structure_is_from": "OQMD"}, {"formula": "PdAu", "space_group": "I4_1/amd", "share_of_atoms": 0.111, "formation_energy_eV_per_atom": -0.111, "structure_is_from": "our own calculations"}], "energy_above_that_mixture_meV_per_atom": 30}, "structure": {"cell": {"a": 4.154, "b": 12.465, "c": 7.401}, "sites": [["Mg", "4i", 0, 0.159, 0], ["Pd", "4k", 0, 0, 0.25], ["Pd", "8n", 0, 0.33, 0.2371], ["Au", "2b", 0.5, 0, 0], ["Au", "2c", 0.5, 0, 0.5], ["Au", "4j", 0, 0.1685, 0.5]], "relaxed_in": "r²SCAN", "before_relaxation": {"source": "a calculated one from the Alexandria database", "space_group": "Cmmm", "cell": {"a": 4.287, "b": 12.934, "c": 7.125}, "sites": [["Mg", "4i", 0, 0.1593, 0], ["Pd", "4k", 0, 0, 0.2508], ["Pd", "8n", 0, 0.3297, 0.2361], ["Au", "2b", 0.5, 0, 0], ["Au", "2c", 0.5, 0, 0.5], ["Au", "4j", 0, 0.1686, 0.5]]}}, "notes_on_the_results": {"notes": ["The crystal lies 44 meV per atom above another structure of this formula, one built by analogy with a form of Pd₃Au₂Cd, in space group Cmmm too but with its atoms arranged differently. That structure has a formation energy of −0.414 eV per atom and 15.9 Å³ per atom, and is listed with 6 atoms in its primitive cell. On its own mesh of k-points, that structure's gap is zero in r²SCAN.", "No lower state came from starting with parallel spins.", "Its electrons could fill whole bands, but these overlap the next by at least 1.59 eV."]}, "run_times": {"relaxation_and_ground_state": ["The learned potential PET-MAD, first guess at the structure, which DFT may not use (12 atoms): 15 s on 4 vCPUs (AMD EPYC).", "r²SCAN single point, 4 runs (12 atoms): from 7 s (162 k-points, light settings) to 12 s (162 k-points, spin-polarised, light settings) on 4 vCPUs (AMD EPYC), summing to 39 s.", "r²SCAN single point (12 atoms, 480 k-points): 8 s on 16 vCPUs (AMD EPYC).", "r²SCAN relaxation (12 atoms, 225 k-points, 6 steps): 42 s on 16 vCPUs (Intel Xeon).", "r²SCAN single point with band energies (12 atoms, 240 k-points, bands at 208 k-points): 10 s on 16 vCPUs (AMD EPYC).", "r²SCAN single point with density of states (12 atoms, 96 k-points, 768-point k-mesh for the density of states): 6 s on 16 vCPUs (AMD EPYC).", "r²SCAN+SOC single point with density of states (12 atoms, 96 k-points, 768-point k-mesh for the density of states): 25 s on 16 vCPUs (AMD EPYC).", "Together these used 28 vCPU-minutes."]}}